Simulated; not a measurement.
{"formula": "Rb4K2Hg2O", "space_group": "C2/m", "property": "magnetic ground state among collinear orders", "method": {"name": "r²SCAN", "program": "dft", "known_error": "On metals with no moment on V to Ni or in an f shell in our tests, it told rightly whether a magnet has a net moment or is an antiferromagnet in 4 of 7, gave moments to 7 of 18 that have no magnetic order, and made weak magnets' moments several times too large. Its competing phases and elements may have used any of our builds. Put on one zero, their energies agreed within 0.13 meV per atom in nine of ten, but about one magnetic run in fifty ended in another state."}, "notes": ["The values with spin–orbit coupling rest on a further run, with no atom moved and the spins started along c. All the others leave it out.", "This is the lowest state found from two collinear starts."], "caution": "Some of these results are doubtful; see the notes after them.", "values": {"magnetic_order": "ferromagnetic", "kind_of_order_is_decided_in_this_method": false, "net_moment_μB_per_formula_unit": 0.44, "magnetisation_T": 0.012, "spin_polarisation_at_fermi_level_percent": -3, "with_spin_orbit": {"net_spin_moment_μB_per_formula_unit": 0.49}, "without_it_on_the_same_k_points": {"net_spin_moment_μB_per_formula_unit": 0.27}}, "structure": {"cell": {"a": 13.278, "b": 8.57, "c": 7.904, "beta": 66.83}, "sites": [["Rb", "8j", 0.0966, 0.2272, 0.7381], ["K", "4i", 0.1652, 0, 0.0915], ["Hg", "4i", 0.3923, 0, 0.6537], ["O", "2a", 0, 0, 0]], "relaxed_in": "r²SCAN", "starting_structure": "a calculated one from the Alexandria database"}, "ground_state": {"method": "r²SCAN", "program": "dft", "energy_above_hull_meV_per_atom": 42}, "notes_on_the_results": {"notes": ["The polarisation is averaged over about 0.1 eV, and is negative since it favours the minority spin.", "The crystal's relaxation moved far from the starting structure.", "The magnetic order is undecided, since no order with opposed spins was tried. The values are for parallel spins. The moment lies between the atoms. DFT often gives a metal weak moments that the real one lacks, so this one's may not be real.", "Its states at the Fermi level have no value with spin–orbit coupling, since the ground state and the further runs with it and without it don't all have the same net moment, which may or may not be the coupling's doing."]}}